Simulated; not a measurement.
{"formula": "Rh2TiGa", "space_group": "I4/mmm", "property": "Bader charges", "method": {"name": "r²SCAN, with Bader's analysis of the density", "program": "our DFT code", "known_error": "In our tests on over 100 crystals, our DFT code's and VASP's mean charges of an element differed by 0.01 e in the median, and by about 0.3 e at most, in perchlorates, where our DFT code's match a calculation with all the electrons."}, "notes": ["A Bader charge is not an oxidation state: in a salt it's usually smaller, and in an alloy it also counts how the atoms share the space.", "Our own script averages the atoms' charges, and gives any maximum of the density on a bond between two like atoms of a non-metal or metalloid to those atoms.", "Electrons between the atoms, as in an electride, count as an atom's unless the density has a maximum there."], "values": {"mean_charges_e": {"Rh": -0.94, "Ti": 1.53, "Ga": 0.35}, "mean_basin_volumes_Å3": {"Rh": 17.5, "Ti": 9.0, "Ga": 12.1}}, "structure": {"cell": {"a": 4.092, "c": 6.704}, "sites": [["Rh", "4d", 0, 0.5, 0.25], ["Ti", "2a", 0, 0, 0], ["Ga", "2b", 0, 0, 0.5]], "relaxed_in": "r²SCAN", "starting_structure": "a calculated one from the Open Quantum Materials Database"}, "ground_state": {"method": "r²SCAN", "program": "our DFT code", "energy_above_hull_meV_per_atom": 0, "magnetic_order": "none"}, "run_times": {"this_property": ["Our DFT code, r²SCAN single point with Bader charges (4 atoms, 3,888 k-points): 21 s on 4 vCPUs (AMD EPYC)."]}}